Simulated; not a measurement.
{"formula": "Ti5Ga3", "space_group": "I4/mcm", "property": "magnetic moments under pressure", "method": {"name": "r²SCAN, from cells of slightly less and more volume with the shape and atoms relaxed, at 0 K", "program": "dft", "known_error": "In our tests of r²SCAN on three strongly magnetic metals, the net moment's fall with pressure was within 12% of the measured one in two of them, but three times too small in YFe₂, and in 29 crystals whose d ln m/d ln V was 1 or more, another meta-GGA found no magnetic order in half, and typically differed by a factor of two in the rest."}, "notes": ["The remaining notes are on the crystal's structure and ground state.", "r²SCAN can give a metal moments that are too large, or that the real one lacks, and can choose the wrong order."], "caution": "The crystal's structure or ground state is in some doubt; see the notes after the results.", "values": {"log_moment_slope_with_log_volume": 0.98, "hydrostatic_bulk_modulus_GPa": 123}, "structure": {"cell": {"a": 10.221, "c": 4.963}, "sites": [["Ti", "4b", 0, 0.5, 0.25], ["Ti", "16k", 0.0783, 0.2233, 0], ["Ga", "4a", 0, 0, 0.25], ["Ga", "8h", 0.1633, 0.6633, 0]], "relaxed_in": "r²SCAN", "starting_structure": "a calculated one from the Materials Project"}, "ground_state": {"method": "r²SCAN", "program": "dft", "energy_above_hull_meV_per_atom": 0, "magnetic_order": "antiferromagnetic", "kind_of_order_is_decided_in_this_method": false}, "notes_on_the_results": {"notes": ["With 2% less and more volume (steps of 0.02 in ln V), and the shape and atoms relaxed, in the same magnetic order, the pressure changes by +2.56 and −2.36 GPa, which is a bulk modulus of 123 GPa. Each 1% of volume changes a by 0.30% and c by 0.40%.", "The integral of the spin density's size, which is 0.52 μB per atom, changes by −1.94% when squeezed and by +1.97% when stretched, so d ln m/d ln V is 0.98.", "The remaining notes are on the crystal's structure and ground state.", "Learned potentials relaxed some other structures of this formula and put them higher, and DFT didn't calculate them, so one may still be lower.", "The magnetic order is undecided, since the lowest states are too close to rank with confidence.", "In its magnetic order, a distortion shifts atoms by up to 0.01 Å, which is averaged out in the structure that is given."]}, "run_times": {"this_property": ["r²SCAN relaxation in a fixed cell, 8 runs (32 atoms, 180 k-points, spin-polarised): from 74 s to 2.6 min (both of those: 2 steps) on 16 vCPUs, summing to 14 min."]}}